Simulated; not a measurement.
{"formula": "Nd2BC", "space_group": "C2/m", "property": "vacancy", "of": {"defect": "B vacancy", "charge": 0}, "method": {"name": "r²SCAN+rVV10 supercell, relaxed in a fixed cell", "program": "our DFT code", "known_error": "In 25 pure metals the vacancy's energy was 0.3 eV from the measured one on average and up to 1.1 eV off; no alloy or metallic compound was checked, and of magnetic compounds only two oxides, whose O vacancies were 0.3 and 0.9 eV too high."}, "notes": ["It is in a supercell of 48 atoms that repeats every 9.5 Å.", "Its cell was run without spin, so no moment was looked for.", "The 4f electrons of Nd are held in the core, so their moments are left out, and their number can't change beside a vacancy.", "In the compound the chemical potential of B is at most its element's, and wherever it is lower, the vacancy costs less by as much.", "The remaining notes are on the crystal's structure and ground state.", "Nd is calculated as trivalent, with its 4f electrons held in the core, so their moment and levels are left out. Its PAW file is pslibrary's, regenerated with an added f projector that was set by agreement with VASP."], "values": {"formation_energy_with_its_atom_put_in_its_element_eV": 1.7, "the_same_with_no_atom_moved_eV": 3.15, "element_as": "α-rhombohedral B (space group R-3m)", "change_of_net_moment_without_4f_moments_muB": null}, "structure": {"cell": {"a": 13.218, "b": 3.661, "c": 9.526, "beta": 131.16}, "sites": [["Nd", "4i", 0.0598, 0, 0.3595], ["Nd", "4i", 0.2931, 0, 0.8809], ["B", "4i", 0.4249, 0, 0.3922], ["C", "4i", 0.3735, 0, 0.1978]], "relaxed_in": "r²SCAN+rVV10", "starting_structure": "a calculated one from the Materials Project"}, "ground_state": {"method": "r²SCAN+rVV10", "program": "our DFT code", "energy_above_hull_meV_per_atom": 0, "magnetic_order_without_4f_moments": "none"}, "notes_on_the_results": {"notes": ["Relaxing moves the nearest atoms: 1 C by 1.46 Å inwards; 1 B by 0.14 Å inwards. The distances that shorten by 0.4 Å or more, to under 3.6 Å, are 1 B–C from 2.94 to 1.53 Å, 2 C–Nd from 4.13 to 2.78 Å and 1 C–C from 4.36 to 2.85 Å.", "A learned potential (PET-OMat) gave DFT its first guess. It also pushed the atoms around this vacancy to look for other minima, and the lowest that it reached in that way led DFT to the form that counts. Such a search can miss a still lower one. Also relaxed: the same site from its first guess, 0.82 eV higher (its largest move is B's 0.45 Å). That comparison is only on the relaxation's coarser k-points."]}, "run_times": {"this_property": ["The learned potential PET-OMat, relaxations of a supercell with a vacancy (47 atoms, 1 defect position): 50 s on 16 vCPUs (AMD EPYC).", "Our DFT code, r²SCAN+rVV10 relaxation in a fixed cell, 4 runs (16 k-points): from 26 s (48 atoms, 5 steps) to 47 s (47 atoms, 6 steps) on 16 vCPUs (AMD EPYC), summing to 2.5 min.", "Our DFT code, r²SCAN+rVV10 single point, 3 runs: from 24 s (47 atoms, 16 k-points) to 2.3 min (47 atoms, 144 k-points) on 16 vCPUs (AMD EPYC), summing to 3.2 min.", "Our DFT code, r²SCAN+rVV10 single point (8 atoms, 96 k-points): 21 s on 4 vCPUs (AMD EPYC).", "Together these used 1.8 vCPU-hours.", "Its runs, timed or not, include those on the perfect crystal, but not any shared ones behind its element's energy."]}}